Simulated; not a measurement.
{"material": "amorphous In₂O₃", "defect": "Y in place of In", "method": "These results are calculated by density functional theory, in the hybrid HSE06 unless a key names another functional. The film is modelled by 6 periodic cells, with no surface, which were chosen from 8 for a low energy and a wide gap. First the learned potential PET-MAD-S 1.6 quenched them from the melt at about 60 K/ps, with springs to keep hot anions from pairing. r²SCAN then aged each by keeping whichever of over 100 local disturbances lowered it, and r²SCAN+rVV10 relaxed it to zero stress. Plain r²SCAN then relaxed its atoms once more. Each site is a random In atom of a cell. The film only relaxes about the defect, and isn't melted or annealed with it, so an impurity that was there during growth may be bonded otherwise. Our plane-wave PAW DFT code relaxed each charge at fixed volume and spin, first in r²SCAN (500 eV) from distorted starts and from the neighbouring charges' structures, and then in HSE06 (450 eV) from the best of those, at the k-point (¼, ¼, ¼), with Γ too for the band edges. Spin–orbit coupling and zero-point motion are left out. Charged cells have Kumagai and Oba's correction, and vertical levels that of Gake et al., both in our own code, with the film's dielectric constants from perturbation theory in r²SCAN, at Γ in one to three of its cells.", "known_error": "In our tests, mostly on vacancies, H and main-group guests in oxides and nitrides, a site's thermodynamic level in HSE06 moved by 0.05 eV in VASP at the same structures (root mean square), by 0.2 in a cell four times as large, and by 0.2 with 60% more starts, which moved a mean of six sites by 0.1. Most hardly moved, and a few by 1 eV or more. Those starts moved HSE06's vertical levels by 0.4 eV, and formation energies in both HSE06 and r²SCAN by 0.2, apart from two sites in Si₃N₄. Where we compared them, HSE06's gaps of such cells lay from about 1.5 eV under measured ones (SiO₂ and AlN) to about 1 over (Nb₂O₅), so whether a level near an edge is in a real film's gap isn't settled.", "check_against_measurements": "In HSE06, eleven vertical levels in amorphous oxides were 0.9 eV from measured absorption, photoemission and detrapping energies (root mean square), which misses our bar of 0.6, though an absorption also has the attraction that these leave out. The error in a change was 1.2 eV, against 2.1 for predicting none. HSE06's thermodynamic levels in two silicate glasses failed against redox potentials in melts: under 80% of pairs were in order, and changes were worse than predicting none. A melt compensates each charge and these cells don't, and the errors follow the defect's charge, by about 1 eV for each unit.", "definitions": "A level is the Fermi level at which two relaxed charges are equal in energy, whatever barrier lies between them. A vertical level keeps the atoms of its first charge, and has no attraction between electron and hole. Each method's edges are its own highest filled and lowest empty levels of the same cell with nothing added. They can be tail states, and they and the film's own traps can lie on the miscoordinated atoms that a fast quench leaves. U is the level at which a charge gains an electron less that at which it loses one. It is given only at sites where every carrier is on or beside the defect, and the spin on the Y changes in both steps with no bond between anions made or broken, so its mean needn't be the difference of the mean levels. A carrier counts as spread if under about half of it lies in a sphere of 15 atoms' volume. So small a cell can't hold a shallow, hydrogen-like state. A state with no unpaired electron is spin-restricted. Each method has its own state of each charge, which is the lowest that it found, except that one with a spread carrier has to be 0.7 eV lower to count, and one with a carrier trapped elsewhere 0.5 eV. Charges that weren't tried can be lower, as the film itself can trap further carriers. A bond is any contact within 0.45 Å of the covalent radii's sum that no third atom bridges at over 80°. Formation energies have the Fermi level at the method's own valence edge, and exchange atoms with hcp Y and tetragonal In. They leave out what the glass itself gained, where undoing the defect shows a gain. If the Y held all the change, its formal valence would be the charge plus 3.", "charges_tried": ["+1", "0", "−1"], "sites": 6, "levels": [{"charges": "+1/0", "above_valence_edge_in_hse06_ev": {"mean": 0.63, "standard_deviation": 0.19, "sites": 6}, "below_conduction_edge_in_hse06_ev": {"mean": 1.49, "standard_deviation": 0.27, "sites": 6}, "above_valence_edge_by_site_in_hse06_ev": [0.8, 0.71, 0.31, 0.75, 0.47, 0.74], "above_valence_edge_where_all_carriers_are_on_or_beside_the_defect_in_hse06_ev": {"mean": 0.5, "standard_deviation": 0.2, "sites": 3}, "above_valence_edge_in_r2scan_ev": {"mean": 0.07, "standard_deviation": 0.12, "sites": 6}, "notes_on_hse06": ["At 3 of the 6 sites a carrier lies mainly on the film's atoms beyond the defect's first neighbours at charge +1, in a trap that the film has anyway or that the defect made.", "At 3 of the 6 sites the spin changes on the atoms beside the Y, and hardly on the Y itself."]}, {"charges": "0/−1", "above_valence_edge_in_hse06_ev": null, "below_conduction_edge_in_hse06_ev": null, "above_valence_edge_by_site_in_hse06_ev": [null, null, null, null, null, null], "notes_on_hse06": ["At all 6 sites there is no value, as a carrier is spread over the cell at charge −1."]}], "vertical_levels": [{"from_charge": "+1", "to_charge": "0", "above_valence_edge_in_hse06_ev": {"mean": 2.08, "standard_deviation": 0.03, "sites": 3}, "below_conduction_edge_in_hse06_ev": {"mean": 0.08, "standard_deviation": 0.1, "sites": 3}, "above_valence_edge_by_site_in_hse06_ev": [null, 2.12, 2.07, null, 2.07, null], "notes_on_hse06": ["At 3 of the 6 sites there is no value, as a carrier lay away from the defect, the orbital nearest the gap wasn't the defect's, the changed state wasn't found on it, or a calculation failed. The mean leaves such sites out.", "At 1 of the 6 sites it lies within the conduction band."]}, {"from_charge": "0", "to_charge": "+1", "above_valence_edge_in_hse06_ev": {"mean": -0.25, "sites": 1}, "below_conduction_edge_in_hse06_ev": {"mean": 2.35, "sites": 1}, "above_valence_edge_by_site_in_hse06_ev": [null, -0.25, null, null, null, null], "notes_on_hse06": ["At 5 of the 6 sites there is no value, as a carrier lay away from the defect, the orbital nearest the gap wasn't the defect's, the changed state wasn't found on it, or a calculation failed. The mean leaves such sites out.", "At 1 of the 6 sites it lies within the valence band."]}], "states_in_hse06": [{"charge": "+1", "sites_by_where_its_carriers_lie": {"some trapped elsewhere in the film": 3, "on or beside the defect": 3}, "sites_where_it_is_the_lowest_of_the_charges_tried_somewhere_in_the_gap": 6, "sites_by_unpaired_electrons": {"1": 6}, "sites_by_element_with_most_spin": {"O": 6}, "the_guests_spin_and_bonds_are_of": "the 3 of these sites with no carrier elsewhere", "spin_on_the_added_Y_where_the_state_has_unpaired_electrons": {"mean": -0.01, "standard_deviation": 0.0, "sites": 3}, "bonds_of_the_added_Y": {"O": {"mean_number": 7.0, "mean_length_angstrom": 2.33}}, "formation_energy_in_r2scan_ev": {"mean": -4.99, "standard_deviation": 0.13, "sites": 6}}, {"charge": "0", "sites_where_it_is_the_lowest_of_the_charges_tried_somewhere_in_the_gap": 6, "sites_by_unpaired_electrons": {"0": 6}, "bonds_of_the_added_Y": {"O": {"mean_number": 6.5, "mean_length_angstrom": 2.32}}, "formation_energy_in_r2scan_ev": {"mean": -4.92, "standard_deviation": 0.13, "sites": 6}}, {"charge": "−1", "sites_by_where_its_carriers_lie": {"some spread over the cell": 6}, "sites_where_it_is_the_lowest_of_the_charges_tried_somewhere_in_the_gap": 0}], "film": {"cells": 6, "atoms_in_a_cell": {"In": 42, "O": 63}, "atoms_of_all_its_cells_by_number_of_bonds_in_r2scan": {"In": {"4": 3, "5": 90, "6": 153, "7": 6}, "O": {"3": 90, "4": 288}}, "density_in_r2scan_rvv10_g_per_cm3": 7.04, "static_dielectric_constant_in_r2scan": 15.31, "electronic_dielectric_constant_in_r2scan": 4.63, "gap_in_hse06_ev": 2.12, "gap_in_r2scan_ev": 1.12, "cells_found_to_trap_one_hole_stably_with_nothing_added_in_hse06": "6 of 6", "level_of_that_hole_above_valence_edge_in_hse06_ev": {"mean": 0.68, "standard_deviation": 0.09, "sites": 6}, "cells_found_to_trap_one_electron_stably_with_nothing_added_in_hse06": "0 of 6"}, "run_times": ["a batch of r²SCAN relaxations in our DFT code, 73 runs (105 atoms): 16 to 803 s each on 16 vCPUs (AMD EPYC).", "a batch of r²SCAN single points in our DFT code, 6 runs (105 atoms): 11 to 14 s each on 16 vCPUs (AMD EPYC).", "a batch of HSE06 relaxations in our DFT code, 33 runs (105 atoms): 69 to 3,804 s each on 16 vCPUs (AMD EPYC).", "a batch of HSE06 single points in our DFT code, 9 runs (105 atoms): 35 to 384 s each on 16 vCPUs (AMD EPYC)."]}